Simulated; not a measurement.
{"formula": "LaNiSi", "space_group": "P6_3/mmc", "property": "orbital make-up of the electronic states", "method": {"name": "r²SCAN, with Löwdin's projections of the states", "program": "our DFT code", "known_error": "In our tests on 61 crystals, our DFT code and VASP agreed within 0.05 eV on a centre and 1 point on a share nine times in ten, but another choice of orbitals often changes a share by 10 to 60% of itself, and typically moves a centre by 0.1 eV, or by 0.3 for an early metal's d and 0.7 for a metal's p."}, "notes": ["Our DFT code projects the states on free atoms' orbitals, made orthogonal by Löwdin's method, and our own script averages over energy, so counts and shares are approximate.", "A shell's centre is the mean energy of the middle 80% of its filled states, over all its element's atoms, and its marks are the means around their 10% and 90% points. Its count includes its share of the bonds, so a formally empty shell has one too.", "Energies are from the Fermi level, and states are counted down to −12 eV, or −17 for La 5d and Si 3p. A shell may have gaps between its marks, so its centre is a mean and needn't be a level. Weight in a distant band can pull a mark far out, and the centre too.", "Densities of states are of both spins, and are converged to about 5%, except beside narrow peaks and in dips. Those at the Fermi level are averaged over about 0.1 eV, so beside a steep edge they take in its tail.", "The rest of the states lies in shells that aren't named, such as most elements' outer s, or in no orbital, as between the atoms. Most metals' empty p shells aren't projected on, so their neighbours' counts and shares take in part of that weight.", "The d shell of La is wide enough to take in part of the neighbours' states, so its weight in the filled states and at the Fermi level can be too high.", "The f shell of La is empty in the free atom, so its count is mixed in from other states, and its weight in the filled states and at the Fermi level depends much on the projection."], "caution": "The crystal's structure or ground state is in some doubt; see the notes after the results.", "values": {"filled_shells": {"La 5d": {"electrons_per_atom": 2.2, "centre_eV": -2.27, "lower_mark_eV": -6.8, "upper_mark_eV": -0.3}, "La 4f": {"electrons_per_atom": 0.2, "centre_eV": -1.48, "lower_mark_eV": -4.2, "upper_mark_eV": -0.2}, "Ni 3d": {"electrons_per_atom": 8.9, "centre_eV": -1.85, "lower_mark_eV": -2.9, "upper_mark_eV": -0.8}, "Si 3p": {"electrons_per_atom": 3.1, "centre_eV": -2.36, "lower_mark_eV": -4.8, "upper_mark_eV": -0.3}}, "states_at_the_fermi_level_per_eV_per_atom": 0.89, "mean_states_per_eV_per_atom_in_ranges_from_the_fermi_level": {"−1.5 to 0 eV": 0.93, "−0.3 to 0 eV": 1.13, "0 to 0.3 eV": 0.54, "0 to 1.5 eV": 0.64}, "shares_at_the_fermi_level_percent": {"Si 3p": 33, "Ni 3d": 32, "La 5d": 25, "La 4f": 3, "the rest": 7}, "states_at_the_fermi_level_per_eV_per_atom_of_its_element": {"La 5d": 0.66, "La 4f": 0.09, "Ni 3d": 0.86, "Si 3p": 0.87}}, "structure": {"cell": {"a": 4.033, "c": 8.767}, "sites": [["La", "2a", 0, 0, 0], ["Ni", "2c", "1/3", "2/3", 0.25], ["Si", "2d", "1/3", "2/3", 0.75]], "relaxed_in": "r²SCAN", "starting_structure": "a calculated one from the Alexandria database"}, "ground_state": {"method": "r²SCAN", "program": "our DFT code", "energy_above_hull_meV_per_atom": 33, "magnetic_order": "none"}, "notes_on_the_results": {"notes": ["Within 1.5 eV of the Fermi level the density of states, per eV and atom and averaged over about 0.1 eV, is highest (1.66) at the lower end of that range. Within 1.5 eV of the Fermi level it is lowest (0.22) at the upper end of that range.", "The remaining notes are on the crystal's structure and ground state.", "The crystal lies 33 meV per atom above another structure of this formula, one from Alexandria in space group P2_13.", "Another structure of this formula, one from the Materials Project in space group I4_1md, lies 7 meV per atom below the crystal."]}, "run_times": {"this_property": ["Our DFT code, r²SCAN single point with density of states (6 atoms, 400 k-points, 2,888-point k-mesh for the density of states): 48 s on 4 vCPUs (Intel Xeon)."]}}